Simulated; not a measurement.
{"formula": "Mo12FeSi3", "space_group": "Pmmm", "property": "relaxed structure and formation energy", "method": {"name": "r²SCAN", "program": "dft", "known_error": "On magnetic metals in our tests, it missed measured formation enthalpies by 0.08 eV per atom and volumes by 2% on average. Its competing phases and elements may have used any of our builds. Put on one zero, their energies agreed within 0.13 meV per atom in nine of ten, but about one magnetic run in fifty ended in another state."}, "notes": ["A learned potential took the relaxation's first steps, and DFT finished it. No distortion of lower symmetry was looked for, except any that an order of spins or orbitals brings, so the crystal may be unstable against one.", "The hull is built from a list of measured and predicted phases of these elements, in the same method. Most of those were relaxed by a learned potential and then loosely by DFT, which in a few left the potential's cell as it was.", "In our tests the cohesive energies of 22 transition metals missed by 0.4 eV per atom on average, and a compound carries its elements' errors in proportion.", "The states at the Fermi level are averaged over about 0.1 eV.", "A label such as Mo1 counts that element's sites, in the structure's order.", "The formation energy is relative to bcc Mo, ferromagnetic bcc Fe and diamond Si.", "Our list of phases has no other structure of this formula, so none was compared.", "r²SCAN puts the magnetic metals Cr, Fe and Co too low in energy beside many of their compounds, so one that has been made can seem unstable, most of all where that element is among its competing phases. In our tests, the formation energies of CoSb, Co₂P, Zr₂Co, HfCo₂, FeGe, FeSi and Cr₃Si lay about 0.1 to 0.2 eV per atom above measured ones, but those of Pt's alloys with Cr or Fe (CrPt₃, FePt, FePt₃ and Fe₃Pt) lay about as far below.", "r²SCAN can give a metal moments that are too large, or that the real one lacks, and can choose the wrong order."], "structure": {"cell": {"a": 4.89, "b": 4.891, "c": 9.788}, "sites": [["Mo", "2m", 0, 0.2482, 0], ["Mo", "2n", 0, 0.2501, 0.5], ["Mo", "2s", 0.5, 0, 0.1256], ["Mo", "2s", 0.5, 0, 0.3749], ["Mo", "4x", 0.2489, 0.5, 0.2505], ["Fe", "1f", 0.5, 0.5, 0], ["Si", "1h", 0.5, 0.5, 0.5], ["Si", "2q", 0, 0, 0.2493]], "relaxed_in": "r²SCAN", "before_relaxation": {"source": "a calculated one, made by putting other elements into a structure from the Materials Project or the Crystallography Open Database and relaxing it with the learned potential PET-OMat", "space_group": "Pmmm", "cell": {"a": 4.897, "b": 4.898, "c": 9.806}, "sites": [["Mo", "2m", 0, 0.2499, 0], ["Mo", "2n", 0, 0.2495, 0.5], ["Mo", "2s", 0.5, 0, 0.1253], ["Mo", "2s", 0.5, 0, 0.3747], ["Mo", "4x", 0.2492, 0.5, 0.2485], ["Fe", "1f", 0.5, 0.5, 0], ["Si", "1h", 0.5, 0.5, 0.5], ["Si", "2q", 0, 0, 0.2506]]}}, "values": {"formation_energy_eV_per_atom": -0.231, "energy_above_hull_meV_per_atom": 16, "cohesive_energy_eV_per_atom": 5.62, "band_gap_eV": 0.0, "states_at_fermi_level_per_eV_per_atom": 0.49, "unenhanced_sommerfeld_coefficient_mJ_per_K2_per_mol_of_atoms": 1.15, "density_g_per_cm3": 9.16, "volume_Å3_per_atom": 14.63, "magnetic_order": "antiferromagnetic", "kind_of_order_is_decided_in_this_method": true, "net_moment_μB_per_formula_unit": 0.0, "dimensions_of_bonding": 3, "is_polar": false, "nearest_neighbours_Å": {"Mo–Mo": 2.43, "Mo–Si": 2.73, "Mo–Fe": 2.74}, "neighbours": {"Mo1 and Mo3": "10 Mo (2 at 2.43 to 2.46 and 8 at 2.99 to 3.00 Å), 2 Si at 2.73 Å and 2 Fe at 2.74 Å", "Mo2 and Mo4": "10 Mo (2 at 2.44 to 2.45 and 8 at 2.99 to 3.00 Å) and 4 Si at 2.73 to 2.74 Å", "Mo5": "10 Mo (2 at 2.43 to 2.46 and 8 at 2.99 to 3.00 Å), 3 Si at 2.73 Å and 1 Fe at 2.74 Å", "Fe": "12 Mo at 2.74 Å [icosahedron]", "Si1 and Si2": "12 Mo at 2.73 to 2.74 Å [icosahedron]"}, "lowest_mixture_of_other_formulas": [{"formula": "Mo3Si", "space_group": "Pm-3n", "share_of_atoms": 0.75, "formation_energy_eV_per_atom": -0.329, "structure_is_from": "the Materials Project"}, {"formula": "Mo", "share_of_atoms": 0.188}, {"formula": "Fe", "share_of_atoms": 0.062}], "energy_above_that_mixture_meV_per_atom": 16}, "run_times": {"relaxation_and_ground_state": ["The learned potential PET-OMat, first guess at the structure, which DFT may not use (16 atoms): 7 s on 4 vCPUs (AMD EPYC).", "r²SCAN single point, 2 runs (16 atoms): 17 s (48 k-points, spin-polarised) and 25 s (180 k-points, light settings) on 4 vCPUs (AMD EPYC).", "r²SCAN single point, 16 runs (spin-polarised): from 11 s (16 atoms, 180 k-points, light settings) to 56 s (32 atoms, 192 k-points) on 16 vCPUs (AMD EPYC), summing to 5.8 min.", "r²SCAN relaxation, 3 runs (spin-polarised): from 23 s (16 atoms, 180 k-points, 5 steps) to 72 s (32 atoms, 192 k-points, 3 steps) on 16 vCPUs (AMD EPYC), summing to 2.4 min.", "r²SCAN single point with band energies (32 atoms, 192 k-points, bands at 102 k-points, spin-polarised): 1.9 min on 16 vCPUs (AMD EPYC).", "Together these used 2.8 vCPU-hours."]}}